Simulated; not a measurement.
{"material": "amorphous Bi₆₁Al₁₅Ti₁₃Ge₁₁ oxide", "family": "optical oxide films and glasses", "design": {"base": "Bi", "second": "Ge", "second_percent": 11, "third": "Ti", "third_percent": 13, "fourth": "Al", "fourth_percent": 15}, "nominal_atomic_percent": {"Al": 5.73, "Bi": 23.28, "Ge": 4.2, "O": 61.83, "Ti": 4.96}, "method": "One cell of this glass, which learned potentials quenched from the melt and DFT then relaxed. One cell's values scatter about the glass's. Springs kept the hot anions from pairing. So fast a quench leaves more disorder than a real glass has, and the composition may really crystallise or unmix. VASP then calculated the cells in r²SCAN+rVV10 at one k-point, without spin. A cell counts as relaxed if no force is over 0.15 eV/Å. A learned potential proposes how the ions follow a strain or a field, and directions in which it slides are pinned. That can leave one cell's modulus a fifth too high. The moduli are Voigt's averages, an upper bound. Neighbours are counted within 1.32 times the cation's usual distance to its three nearest anions, and their means are over the cations. The mean bond length averages each kind of bond's median. The formation energy is from the elements' crystals and molecules, whose runs had their own cutoff and k-meshes, with no correction. The electrons' responses are plain r²SCAN's. ε∞ and the Born charges are from our DFT code, by perturbation theory on a 3×3×3 mesh, and the ions' part of κ from its r²SCAN+rVV10 forces at one k-point. For the charges and the ions' part, our DFT code first relaxed each cell's atoms and volume again, in r²SCAN+rVV10. ε∞, the other values and any relaxed structure shown are of the cells as VASP had relaxed them. The spectrum is VASP's, of independent electrons on a 2×2×2 mesh, with the empty bands raised by HSE06's shift. Tauc's line is fitted where α is 30,000 to 200,000 per cm, and no gap is given where it ends well below the cells' lowest transitions. The index is at 633 nm, from our DFT code's ε∞, with that spectrum's dispersion.", "check_against_measurements": {"summary": "Against measurements on dense films and bulk glasses of oxides and oxynitrides, this method's mean error, and its root-mean-square error in a change, were: density 1% low and 5% (45 cases); Young's modulus 18% low and 21% (29 cases); index 1% high and 3% (34 cases); dielectric constant κ 3% low and 37% (76 cases); Tauc gap 13% low and 23% (31 cases, and 1 with no value). Over amorphous materials of all sorts, they were 1% high and 2% for 50 bond lengths, and 1% high and 13% for 53 coordination numbers. No formation energy or thermal conductivity was compared. Those cases had ε∞, the Born charges and the forces from VASP, so the index and κ with our DFT code's haven't been compared with measurements.", "properties": {"density": {"bar": "met", "least_change_taken_as_resolved": "12%"}, "Young's modulus": {"bar": "missed, with an error in a change of 21% (23% among films), against a bar of 11% and 64% for predicting no change", "least_change_taken_as_resolved": "26%"}, "refractive index": {"bar": "missed, with an error in a change of 4.1% among films, against a bar of 3.5% and 19% for predicting no change", "least_change_taken_as_resolved": "7%"}, "dielectric constant κ": {"bar": "missed, with an error in a change of 37% (45% among films), against a bar of 15% and 90% for predicting no change", "least_change_taken_as_resolved": "57%"}, "Tauc gap": {"bar": "missed, with an error in a change of 23%, against a bar of 9% and 39% for predicting no change", "least_change_taken_as_resolved": "26%"}, "mean bond length": {"bar": "missed, with an error in a change of 2.7% among films, against a bar of 2% and 22% for predicting no change", "least_change_taken_as_resolved": "4%"}, "mean coordination number": {"bar": "missed, with an error in a change of 13% (15% among films), against a bar of 10% and 69% for predicting no change", "least_change_taken_as_resolved": "17%"}}}, "atoms_in_the_cell": {"Al": 5, "Bi": 23, "Ge": 5, "O": 62, "Ti": 5}, "density_g_per_cm3": 7.357, "youngs_modulus_gpa": 74.623, "mean_coordination": 5.289, "mean_bond_length_angstrom": 2.165, "formation_energy_ev_per_atom": -1.951, "static_dielectric_constant": 25.957, "refractive_index": 2.301, "tauc_gap_ev": 3.468, "bulk_modulus_gpa": 63.48, "shear_modulus_gpa": 28.612, "electronic_dielectric_constant": 4.975, "hse06_gap_between_levels_at_gamma_ev": 3.505, "failures": [], "structure_from_the_learned_potential": {"cubic_cell_side_angstrom": 11.441, "positions_angstrom": {"Al": [[1.0, 9.162, 11.368], [0.417, 4.497, 8.52], [0.207, 4.109, 5.032], [9.78, 9.123, 10.129], [6.754, 9.068, 10.916]], "Bi": [[8.254, 0.619, 9.879], [2.235, 9.408, 3.156], [2.427, 6.142, 6.215], [5.665, 5.282, 6.907], [8.373, 6.273, 9.218], [9.973, 7.415, 1.642], [3.045, 3.803, 10.956], [3.897, 7.177, 0.947], [10.293, 10.97, 6.809], [8.562, 5.844, 4.524], [0.368, 1.205, 10.085], [0.504, 8.029, 8.293], [4.272, 3.64, 3.18], [7.24, 9.307, 5.981], [10.311, 11.147, 1.617], [9.539, 3.009, 7.26], [5.454, 1.248, 0.971], [10.17, 3.952, 0.084], [8.286, 2.474, 3.511], [3.041, 10.042, 6.547], [3.478, 10.296, 10.096], [7.082, 5.031, 1.347], [3.453, 2.02, 7.148]], "Ge": [[10.806, 8.268, 5.17], [0.785, 1.127, 4.713], [4.998, 8.074, 8.277], [1.309, 5.457, 2.547], [6.904, 9.362, 2.348]], "O": [[10.41, 7.271, 3.777], [6.873, 4.759, 9.452], [0.442, 1.103, 0.88], [6.092, 6.503, 5.281], [2.886, 1.782, 0.068], [6.561, 8.545, 3.888], [4.404, 3.346, 9.405], [11.212, 8.153, 10.554], [5.201, 9.334, 6.988], [3.813, 10.535, 4.384], [4.203, 8.466, 2.539], [1.318, 10.428, 10.151], [2.639, 8.526, 11.314], [8.113, 11.283, 7.076], [9.761, 1.869, 10.85], [4.829, 1.524, 5.47], [6.511, 11.185, 5.158], [1.99, 6.982, 2.014], [2.736, 10.755, 1.309], [1.133, 0.191, 3.252], [8.279, 6.438, 2.503], [9.929, 10.663, 10.968], [10.121, 4.308, 8.954], [3.801, 4.607, 5.911], [2.398, 4.17, 2.045], [0.196, 9.495, 1.489], [9.963, 9.139, 8.41], [0.868, 9.148, 5.158], [11.162, 5.384, 1.81], [9.935, 4.181, 4.57], [3.25, 8.808, 8.552], [1.185, 5.437, 4.327], [4.867, 5.905, 2.827], [10.417, 1.325, 8.175], [8.256, 8.298, 10.406], [1.0, 6.087, 8.825], [8.839, 5.685, 11.287], [6.626, 7.198, 7.988], [6.871, 10.798, 11.085], [0.489, 4.104, 6.784], [6.775, 2.116, 10.733], [5.54, 1.76, 7.856], [4.18, 6.542, 7.749], [1.258, 3.34, 9.601], [9.492, 9.448, 5.277], [1.053, 2.778, 4.288], [3.48, 7.549, 4.96], [7.256, 4.333, 3.582], [8.559, 3.489, 1.415], [3.35, 0.086, 8.08], [6.242, 1.887, 2.949], [1.837, 0.651, 6.037], [5.37, 8.587, 9.945], [8.65, 9.45, 2.102], [7.763, 2.369, 8.243], [6.344, 8.334, 1.023], [10.518, 0.993, 5.161], [3.729, 1.401, 2.772], [6.0, 10.857, 2.49], [4.966, 3.482, 1.128], [7.59, 2.43, 5.618], [10.857, 7.154, 6.534]], "Ti": [[6.239, 3.042, 9.269], [5.068, 0.349, 4.002], [4.991, 7.306, 3.974], [2.195, 0.918, 1.67], [6.747, 1.174, 6.519]]}}, "structure_relaxed_by_dft": {"cubic_cell_side_angstrom": 11.384, "positions_angstrom": {"Al": [[0.986, 9.086, 11.314], [0.426, 4.472, 8.477], [0.196, 4.091, 4.977], [9.723, 9.098, 10.064], [6.705, 9.014, 10.858]], "Bi": [[8.221, 0.628, 9.798], [2.239, 9.321, 3.126], [2.411, 6.1, 6.195], [5.657, 5.225, 6.889], [8.366, 6.246, 9.169], [9.902, 7.387, 1.616], [3.044, 3.791, 10.94], [3.937, 7.129, 0.915], [10.278, 10.918, 6.765], [8.469, 5.835, 4.506], [0.37, 1.189, 10.026], [0.537, 8.0, 8.269], [4.3, 3.6, 3.182], [7.232, 9.264, 5.997], [10.268, 11.107, 1.642], [9.49, 3.016, 7.186], [5.409, 1.192, 0.927], [10.168, 3.942, 0.083], [8.268, 2.467, 3.5], [3.006, 10.021, 6.491], [3.455, 10.247, 10.051], [7.034, 4.995, 1.306], [3.426, 2.048, 7.161]], "Ge": [[10.753, 8.195, 5.168], [0.766, 1.138, 4.668], [4.955, 8.017, 8.227], [1.318, 5.444, 2.525], [6.869, 9.298, 2.347]], "O": [[10.354, 7.214, 3.762], [6.821, 4.769, 9.453], [0.439, 1.162, 0.891], [6.08, 6.438, 5.236], [2.896, 1.733, 0.053], [6.549, 8.5, 3.904], [4.364, 3.349, 9.316], [11.138, 8.086, 10.478], [5.178, 9.311, 6.968], [3.795, 10.5, 4.348], [4.221, 8.445, 2.525], [1.286, 10.35, 10.096], [2.625, 8.466, 11.242], [8.081, 11.236, 7.059], [9.713, 1.863, 10.791], [4.815, 1.522, 5.471], [6.515, 11.144, 5.125], [2.007, 6.974, 2.01], [2.736, 10.695, 1.308], [1.079, 0.16, 3.222], [8.187, 6.435, 2.487], [9.888, 10.616, 10.923], [10.073, 4.325, 8.912], [3.792, 4.542, 5.875], [2.404, 4.153, 2.015], [0.199, 9.42, 1.495], [9.912, 9.16, 8.349], [0.876, 9.086, 5.206], [11.11, 5.361, 1.787], [9.86, 4.128, 4.531], [3.2, 8.745, 8.486], [1.172, 5.43, 4.307], [4.854, 5.876, 2.79], [10.364, 1.326, 8.125], [8.21, 8.26, 10.344], [1.075, 6.036, 8.786], [8.823, 5.68, 11.245], [6.6, 7.16, 7.92], [6.793, 10.743, 11.024], [0.477, 4.073, 6.735], [6.739, 2.104, 10.695], [5.51, 1.719, 7.858], [4.149, 6.466, 7.731], [1.244, 3.3, 9.549], [9.457, 9.413, 5.235], [1.062, 2.783, 4.214], [3.468, 7.528, 4.942], [7.183, 4.31, 3.546], [8.542, 3.462, 1.415], [3.275, 0.1, 8.085], [6.176, 1.889, 2.937], [1.798, 0.668, 6.012], [5.319, 8.497, 9.911], [8.615, 9.403, 2.084], [7.728, 2.38, 8.229], [6.314, 8.255, 1.016], [10.429, 1.057, 5.118], [3.686, 1.4, 2.778], [5.968, 10.8, 2.473], [4.926, 3.461, 1.075], [7.546, 2.456, 5.617], [10.777, 7.079, 6.538]], "Ti": [[6.209, 3.044, 9.237], [5.064, 0.359, 3.992], [4.974, 7.272, 3.952], [2.183, 0.917, 1.673], [6.702, 1.176, 6.499]]}}, "run_times": ["r²SCAN response to a field in our DFT code, 8 runs (100 to 102 atoms): 31 to 51 s each on one H100.", "r²SCAN+rVV10 relaxation in our DFT code, 4 runs (100 to 102 atoms): 81 to 278 s each on 8 vCPUs (AMD EPYC, Intel Xeon).", "r²SCAN+rVV10 force constants in our DFT code, along moves proposed by the learned potential PET-MAD-S 1.6, 4 runs (100 to 102 atoms): 170 to 743 s each on 8 vCPUs (AMD EPYC, Intel Xeon)."]}